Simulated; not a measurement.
{"series": "The Al adatom on TiAl (L10)", "what_changes": "the face", "about": "These values are gathered from the members' own records, and the series may have further members that aren't given here. A pair of members is compared in the methods that have both. The methods disagree on it if two put it in opposite orders, each by more than any stated margin, and it's otherwise too close to tell if one is within that margin. Signs are counted likewise. A percentage is null where the mean size is within the margin. Agreement between methods doesn't show that they're right.", "quantities": [{"quantity": "its migration barrier in the easiest direction, in eV", "methods_and_checks": ["Plane-wave DFT, on the structures of each member's meta-GGA, which began from a learned potential's search. PBEsol and RPBE are single points. A migration barrier is the highest saddle of the lowest route found on which the defect advances without end, over the lowest form that has the same atoms, which needn't lie on that route. The faces are bare and relaxed, and are ideal cuts unless a note says otherwise. A plane's energy here is the mean of an ideal cut's two sides, so a single face of another plane can be lower. This method missed its lab check. The main method differed from 11 measured barriers of a metal's own adatom, on faces of Al, Cu, Ir, Rh and W, by 22% on average (9 too high), and gave no value for 1 more. Our limit for passing is 20%. Vacancies, formation energies and compounds' faces are unchecked."], "members": [{"member": "(001)"}, {"member": "(100)"}, {"member": "(101)"}, {"member": "(110)"}, {"member": "(111)"}]}, {"quantity": "its activation energy in the easiest direction, with its effective formation from the bulk at the exact composition, in eV", "methods_and_checks": ["Plane-wave DFT, on the structures of each member's meta-GGA, which began from a learned potential's search. PBEsol and RPBE are single points. A migration barrier is the highest saddle of the lowest route found on which the defect advances without end, over the lowest form that has the same atoms, which needn't lie on that route. The faces are bare and relaxed, and are ideal cuts unless a note says otherwise. A plane's energy here is the mean of an ideal cut's two sides, so a single face of another plane can be lower. This method missed its lab check. The main method differed from 11 measured barriers of a metal's own adatom, on faces of Al, Cu, Ir, Rh and W, by 22% on average (9 too high), and gave no value for 1 more. Our limit for passing is 20%. Vacancies, formation energies and compounds' faces are unchecked."], "members": [{"member": "(001)"}, {"member": "(100)"}, {"member": "(101)"}, {"member": "(110)"}]}]}